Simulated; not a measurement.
{"formula": "C18H14F4N2O2", "space_group": "P-1", "property": "orbital make-up of the electronic states", "method": {"name": "r²SCAN+rVV10, with Löwdin's projections of the states", "program": "our DFT code", "known_error": "In our tests on 61 crystals, our DFT code and VASP agreed within 0.05 eV on a centre and 1 point on a share nine times in ten, but another choice of orbitals often changes a share by 10 to 60% of itself, and typically moves a centre by 0.1 eV, or by 0.3 for an early metal's d and 0.7 for a metal's p."}, "notes": ["Our DFT code projects the states on free atoms' orbitals, made orthogonal by Löwdin's method, and our own script averages over energy, so counts and shares are approximate.", "A shell's centre is the mean energy of the middle 80% of its filled states, over all its element's atoms, and its marks are the means around their 10% and 90% points. Its count includes its share of the bonds, so a formally empty shell has one too.", "Energies are from the valence-band top, and states are counted down to −12 eV. A shell may have gaps between its marks, so its centre is a mean and needn't be a level. Weight in a distant band can pull a mark far out, and the centre too.", "The shares of the highest filled and the lowest empty state are means over any states that are degenerate with them. Those within 0.3 eV can differ, since a flatter band nearby can outweigh that state.", "The rest of the states lies in shells that aren't named, such as most elements' outer s, or in no orbital, as between the atoms.", "The remaining notes are on the crystal's structure and ground state.", "In a crystal of molecules, the gap in r²SCAN+rVV10 was typically 35 to 45% narrower than by G₀W₀ in our tests."], "caution": "Some of these results are doubtful; see the notes after them.", "values": {"filled_shells": {"C 2p": {"electrons_per_atom": 2.6, "centre_eV": -5.73, "lower_mark_eV": -10.3, "upper_mark_eV": -1.7}, "H 1s": {"electrons_per_atom": 0.7, "centre_eV": -6.44, "lower_mark_eV": -10.7, "upper_mark_eV": -3.5}, "O 2p": {"electrons_per_atom": 4.7, "centre_eV": -5.04, "lower_mark_eV": -9.7, "upper_mark_eV": -1.4}, "N 2p": {"electrons_per_atom": 3.6, "centre_eV": -4.76, "lower_mark_eV": -10.4, "upper_mark_eV": -1.9}, "F 2p": {"electrons_per_atom": 5.2, "centre_eV": -6.79, "lower_mark_eV": -10.0, "upper_mark_eV": -4.2}}, "shares_within_0.3_eV_of_the_valence_band_top_percent": {"C 2p": 57, "O 2p": 35, "F 2p": 6, "the rest": 2}, "shares_within_0.3_eV_of_the_conduction_band_bottom_percent": {"C 2p": 69, "N 2p": 24, "H 1s": 2, "the rest": 5}, "shares_of_the_highest_filled_state_percent": {"C 2p": 57, "O 2p": 35, "F 2p": 6, "N 2p": 1, "the rest": 2}, "shares_of_the_lowest_empty_state_percent": {"C 2p": 65, "N 2p": 27, "H 1s": 3, "the rest": 5}}, "structure": {"cell": {"a": 6.084, "b": 7.36, "c": 8.913, "alpha": 87.63, "beta": 75.53, "gamma": 71.25}, "sites": [["C", "2i", 0.0079, 0.31, 0.2816], ["C", "2i", 0.0591, 0.2299, 0.4183], ["C", "2i", 0.0746, 0.8929, 0.4882], ["C", "2i", 0.13, 0.4298, 0.2037], ["C", "2i", 0.2416, 0.268, 0.4667], ["C", "2i", 0.3568, 0.3861, 0.38], ["C", "2i", 0.3504, 0.027, 0.9031], ["C", "2i", 0.3779, 0.8734, 0.9995], ["C", "2i", 0.47, 0.1606, 0.901], ["H", "2i", 0.0879, 0.4992, 0.1001], ["H", "2i", 0.1287, 0.7171, 0.7634], ["H", "2i", 0.1186, 0.8513, 0.3653], ["H", "2i", 0.2429, 0.8715, 0.5202], ["H", "2i", 0.2886, 0.2119, 0.5729], ["H", "2i", 0.4991, 0.4194, 0.4141], ["H", "2i", 0.4557, 0.6101, 0.1925], ["O", "2i", 0.4292, 0.3123, 0.8117], ["N", "2i", 0.3015, 0.4687, 0.252], ["F", "2i", 0.2031, 0.0476, 0.8087], ["F", "2i", 0.2605, 0.7483, 0.9931]], "relaxed_in": "r²SCAN+rVV10", "starting_structure": "a measured one from the Crystallography Open Database"}, "ground_state": {"method": "r²SCAN+rVV10", "program": "our DFT code", "energy_above_hull_meV_per_atom": 322, "magnetic_order": "none"}, "notes_on_the_results": {"notes": ["What a shell has below the lowest energy that is counted, as in the 2s bands of N, O and F, is left out, so its count can be short. That limit may run through a band here, so the marks and centres of C 2p, H 1s and N 2p may depend on it.", "The remaining notes are on the crystal's structure and ground state.", "Its volume ends 5% smaller than in the measured structure from which it began. The calculation leaves out thermal and zero-point expansion."]}, "run_times": {"this_property": ["Our DFT code, r²SCAN+rVV10 single point with density of states (40 atoms, 60 k-points, 560-point k-mesh for the density of states): 52 s on 16 vCPUs (AMD EPYC)."]}}